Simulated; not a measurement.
{"formula": "CaMn2O4", "space_group": "Pbcm", "property": "relaxed structure and ground state", "method": {"name": "AM05", "program": "VASP 6.6.1", "in_general": "The crystal is relaxed with density functional theory in VASP, a plane-wave PAW code, using AM05, a GGA functional, with spin. DFT starts from a learned potential's guess (PET-MAD or PET-OMat) where that lies near the starting structure, and from the starting structure too where the guess goes far. A few collinear magnetic orders are tried wherever a moment survives, and the relaxation keeps the starting symmetry unless such an order lowers it. All this is at 0 K, for perfectly ordered crystals, without zero-point energy, spin–orbit coupling, a Hubbard U or long-range dispersion forces. VASP gives the energies, forces and stresses, and our own optimiser moves the atoms and the cell, with the stress corrected for the finite cutoff."}, "values": {"volume_Å3_per_atom": 10.72, "density_g_per_cm3": 4.73, "band_gap_eV": 1.49, "least_direct_gap_eV": 1.49, "magnetic_order": "antiferromagnetic", "net_spin_moment_μB_per_formula_unit": 0.0, "largest_atomic_spin_moment_μB": 2.97}, "structure": {"cell": {"a": 3.174, "b": 9.841, "c": 9.61}, "sites": [["Ca", "4d", 0.1722, 0.1466, 0.25], ["Mn", "8e", 0.3105, 0.6152, 0.5675], ["O", "4c", 0.0822, 0.25, 0], ["O", "4d", 0.3142, 0.8178, 0.25], ["O", "8e", 0.3115, 0.5285, 0.1075]], "relaxed_in": "AM05", "starting_structure": "a measured one from the Crystallography Open Database", "before_relaxation": {"space_group": "Pbcm", "cell": {"a": 3.149, "b": 9.98, "c": 9.66}, "sites": [["Ca", "4d", 0.185, 0.15, 0.25], ["Mn", "8e", 0.292, 0.613, 0.567], ["O", "4c", 0.099, 0.25, 0], ["O", "4d", 0.31, 0.814, 0.25], ["O", "8e", 0.295, 0.5263, 0.1085]]}}, "measured": ["Measured at 280 K: a = 3.149 Å, b = 9.980 Å and c = 9.660 Å (Zouari et al., Journal of Alloys and Compounds, 2003; COD 9012372). The relaxed volume is 1.1% smaller. In the measured cell, the relaxed fractional coordinates put every atom within 0.07 Å of its measured place."], "notes_on_the_results": {"notes": ["Relaxed CaMn₂O₄: space group Pbcm, 28 atoms in the primitive cell, 10.72 Å³ per atom, 4.73 g/cm³", "Neighbours: Ca has 8 O at 2.28 to 2.62 Å [1 more O at 3.27 Å]. Mn has 6 O (4 at 1.87 to 1.93 and 2 at 2.43 to 2.46 Å) [MnO₆ octahedron, uneven bonds, angles 81 to 94°]. O1 has 4 Mn (2 at 1.93 and 2 at 2.43 Å, the nearest two 100° apart) and 2 Ca at 2.62 Å. O2 has 2 Mn at 1.87 Å (139° apart) and 2 Ca at 2.28 and 2.34 Å. O3 has 3 Mn (2 at 1.89 and 1 at 2.46 Å, the nearest two 99° apart) and 2 Ca at 2.36 and 2.43 Å. The shortest Mn–Mn distance is 2.88 Å, Ca–Mn 3.15 Å and Ca–Ca 3.17 Å.", "Elemental O couldn't be calculated in AM05, so there is no formation energy.", "Magnetism: antiferromagnetic, with no net moment. Spins are opposed in all of the Mn–Mn pairs at 2.88 Å and in all at 2.95 Å. The pairs that O bridges at over 140° are Mn–O–Mn at 4.34 Å (168°), all parallel. The moments within atomic spheres, whose radii are about 0.4 of each atom's shortest bond and so grow with it, are Mn ±2.97 μB.", "This is the lowest state found from 25 collinear starts. On the structure relaxed from parallel spins, rougher runs with fewer k-points give the states these energies in meV per Mn, by the share of Mn–Mn pairs that are opposed: this order (all at 2.88 Å, all at 3.08 Å, all at 3.16 Å, none at 3.21 Å, all at 3.48 Å and none at 4.41 Å), −113; none at 2.88 Å, all at 3.08 Å, all at 3.16 Å, all at 3.21 Å, all at 3.48 Å and none at 4.41 Å, −88; all at 2.88 Å, none at 3.08 Å, none at 3.16 Å, all at 3.21 Å, all at 3.48 Å and none at 4.41 Å, −86; all at 2.88 Å, all at 3.08 Å, all at 3.16 Å, none at 3.21 Å, none at 3.48 Å and none at 4.41 Å, −86; all at 2.88 Å, none at 3.08 Å, all at 3.16 Å, none at 3.21 Å, all at 3.48 Å and all at 4.41 Å, −78; parallel, 0. With each relaxed and with the full k-points, this state lies 129 meV per Mn below parallel spins. The list leaves out further states, from −77 up.", "Band gap (AM05): 1.49 eV, direct. That is in the zone of the magnetic cell, which is twice as large as the crystal's primitive cell and folds its bands."]}, "run_times": {"this_calculation": ["The learned potential PET-OMat, first guess at the structure, which DFT may not use (28 atoms): 10 s on 4 vCPUs (AMD EPYC).", "VASP, AM05 single point, 29 runs (spin-polarised): from 2.2 min (28 atoms, 32 k-points, light settings) to 25 min (56 atoms, 45 k-points) on 32 vCPUs, summing to 3.1 h.", "The learned potential PET-OMat, finite-difference Hessian to precondition DFT's relaxation, 3 runs: from 10 s (28 atoms) to 13 s (56 atoms) on 4 vCPUs, summing to 35 s.", "VASP, AM05 relaxation, 3 runs (spin-polarised): from 8.7 min (28 atoms, 20 k-points, 5 steps) to 48 min (56 atoms, 12 k-points, 5 steps) on 32 vCPUs (Intel Xeon), summing to 67 min.", "VASP, AM05 single point with band energies (56 atoms, 45 k-points, bands at 58 k-points, spin-polarised): 2.0 h on 32 vCPUs (AMD EPYC).", "Together these used 199 vCPU-hours."]}}